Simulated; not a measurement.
{"material": "Hf0.5Zr0.5O2 with Ge on 3.12% of the cation sites and Ti on 3.12% of the cation sites, stress-free", "wanted": "its permittivity, stiffness and piezoelectric constants", "series": ["Hf0.5Zr0.5O2 with 1 Ge on cation sites and 1 X on cation sites, in a cell of 32 formula units, stress-free: the element X changes", "Fluorite oxides with 1 Ge on cation sites and 1 Ti on cation sites, in a cell of 32 formula units, stress-free: the host changes", "Hf0.5Zr0.5O2 with n Ge on cation sites and n Ti on cation sites, in a cell of 32 formula units, stress-free: the number n changes"], "method": "Plane-wave PAW DFT in our DFT code, at 0 K, in a neutral periodic cell of 32 formula units, Hf15Zr15GeTiO64, with a smooth cutoff centred at 570 eV (510 in HSE06). Structures were searched with the learned potential PET-MAD, and relaxed on the forces of r²SCAN+rVV10. The cations are in one fixed quasi-random arrangement. The search for the tetragonal phase leans against forms in which Hf and Zr lose their eighth bond, so such a form can lie lower. The cell's edges are relaxed and its angles held, but for the monoclinic one. Values in r²SCAN, PBEsol, LDA and HSE06 are each relaxed again in that functional, on its own lattice. Gaps are between the last filled and the first empty level on four k-points that include Γ, after a search for lower electronic states. Optical permittivities and Born charges are by perturbation theory, on k-points that our DFT code refines. The ions' harmonic response, the stiffness and the Berry phases are by finite differences on the k-point (¼, ¼, ¼), and in HSE06 on those four points.", "definitions": "Permittivities are relative and at fixed strain, stiffnesses are at fixed field, and piezoelectric constants are the proper ones. All are those of one domain, with no part from moving walls, hopping defects or a change of phase. Axes 1, 2 and 3 are x, y and z, which lie along or near each cell's a, b and c. In the polar phase a is the long axis, and c points along the polarisation as counted from the fluorite structure. The tetragonal phase has a cell like the fluorite's, and its fourfold axis is that of its largest shift, which is usually a. d33f is along c, with the plane across it clamped. A mean is a third of the trace. The effective polar frequency is that at which one vibration with all the Born charges' strength would give the ions' part of the permittivity. The shifts are means along axis 3, for a field or a strain along it, and linearity is tested only there. Coordinations are Hoppe's effective ones.", "known_errors": ["Mean errors of r²SCAN+rVV10 against measurements at room temperature, with marks that were set beforehand: monoclinic and polar fluorites' static permittivity, 17% on 4 values (mark 25%); bulk yttria-stabilised zirconia's static permittivity, 21% on 4 values (mark 20%) and 44% on 1 change with doping, which misses; doped tetragonal and cubic films' static permittivity, 41% on 6 values (mark 25%), which misses; yttria-stabilised zirconia's optical permittivity, 9% on 1 value (mark 10%).", "For HfO2 and its alloys alone, the sizes were off by these amounts: static permittivity −31 to +145% (8 values).", "For ZrO2 and its alloys alone, the sizes were off by these amounts: static permittivity −11 to +27% (6 values); optical permittivity +9% (1 value).", "Laboratories differ by up to about half on these permittivities. Stiffnesses, piezoelectric constants, strained films and uncompensated vacancies weren't checked against measurements.", "Against denser k-meshes, in one or two doped cells, the semilocal permittivities, stiffnesses and e33 moved by 0.2% at most, and the shears' e by under 2%, but the one k-point splits tetragonal HfO2's two equal principal values by up to 6%.", "In 16 polar cells VASP, along our DFT code's patterns of shifts, differed on average by 2.9% in the ions' part of ε33, 3.7% in e33 and 0.6% in C33.", "In 3 doped hafnias, the standard deviation between two or three quasi-random arrangements was 0 to 2% in the monoclinic phase's mean static permittivity, 1 to 5% in the polar one's, 18 to 39% in the tetragonal one's and 7 to 43% in e33.", "In 5 doped zirconias, the standard deviation between two or three quasi-random arrangements was 0 to 1% in the monoclinic phase's mean static permittivity, 1 to 10% in the polar one's, 2 to 7% in the tetragonal one's and 3 to 32% in e33."], "doubts": ["Some of these results are doubtful; see the notes after them."], "phases": {"polar orthorhombic (Pca2₁)": {"mean_static_permittivity": {"r²SCAN+rVV10": 25.0, "r²SCAN": 26.1, "PBEsol": 26.4, "LDA": 24.4, "HSE06": 25.1}, "static_permittivity_11_22_33": {"r²SCAN+rVV10": [20.7, 27.4, 27.0], "r²SCAN": [21.1, 28.9, 28.2], "PBEsol": [22.1, 29.3, 27.7], "LDA": [20.8, 26.9, 25.3], "HSE06": [20.3, 27.7, 27.4]}, "mean_optical_permittivity": {"r²SCAN+rVV10": 4.93, "r²SCAN": 4.9, "PBEsol": 5.38, "LDA": 5.39, "HSE06": 4.57}, "e33_C_per_m2": {"r²SCAN+rVV10": -1.86, "r²SCAN": -1.75, "PBEsol": -1.74, "LDA": -1.78, "HSE06": -1.71}, "e31_C_per_m2": {"r²SCAN+rVV10": -2.6, "r²SCAN": -2.95, "PBEsol": -2.43, "LDA": -1.81, "HSE06": -2.98}, "e32_C_per_m2": {"r²SCAN+rVV10": -2.04, "r²SCAN": -2.02, "PBEsol": -1.93, "LDA": -1.76, "HSE06": -1.9}, "e15_C_per_m2": {"r²SCAN+rVV10": -0.46, "r²SCAN": -0.54, "PBEsol": -0.45, "LDA": -0.31, "HSE06": -0.58}, "e24_C_per_m2": {"r²SCAN+rVV10": 0.8, "r²SCAN": 0.83, "PBEsol": 0.83, "LDA": 0.87, "HSE06": 0.72}, "d33_pm_per_V": {"r²SCAN+rVV10": -2.6, "r²SCAN": -2.1, "PBEsol": -2.4, "LDA": -2.9, "HSE06": -2.1}, "d31_pm_per_V": {"r²SCAN+rVV10": -6.6, "r²SCAN": -9.1, "PBEsol": -6.2, "LDA": -3.0, "HSE06": -9.7}, "d32_pm_per_V": {"r²SCAN+rVV10": -2.5, "r²SCAN": -2.2, "PBEsol": -2.5, "LDA": -2.4, "HSE06": -1.7}, "d15_pm_per_V": {"r²SCAN+rVV10": -6.1, "r²SCAN": -8.1, "PBEsol": -6.3, "LDA": -3.6, "HSE06": -9.1}, "d24_pm_per_V": {"r²SCAN+rVV10": 9.3, "r²SCAN": 10.1, "PBEsol": 10.4, "LDA": 10.2, "HSE06": 8.4}, "d33f_pm_per_V": {"r²SCAN+rVV10": -4.9, "r²SCAN": -4.61, "PBEsol": -4.76, "LDA": -4.62, "HSE06": -4.38}, "C11_C22_C33_GPa": {"r²SCAN+rVV10": [322, 384, 384], "r²SCAN": [287, 380, 384], "PBEsol": [317, 370, 370], "LDA": [375, 395, 386], "HSE06": [277, 389, 392]}, "C23_C13_C12_GPa": {"r²SCAN+rVV10": [123, 89, 118], "r²SCAN": [122, 78, 105], "PBEsol": [121, 93, 120], "LDA": [133, 117, 148], "HSE06": [125, 73, 103]}, "C44_C55_C66_GPa": {"r²SCAN+rVV10": [86, 78, 120], "r²SCAN": [83, 69, 112], "PBEsol": [80, 74, 115], "LDA": [86, 87, 127], "HSE06": [86, 64, 110]}, "Hill_bulk_and_shear_moduli_GPa": {"r²SCAN+rVV10": [193, 105], "r²SCAN": [181, 99], "PBEsol": [190, 99], "LDA": [217, 109], "HSE06": [180, 99]}, "gap_eV": {"r²SCAN+rVV10": 3.38, "r²SCAN": 3.41, "PBEsol": 3.0, "LDA": 3.01, "HSE06": 4.8}, "lattice_constants_A": {"r²SCAN+rVV10": [5.26, 5.02, 5.05], "r²SCAN": [5.283, 5.031, 5.065], "PBEsol": [5.25, 5.015, 5.044], "LDA": [5.199, 4.977, 5.002], "HSE06": [5.279, 5.025, 5.06]}, "what_explains_them_in_r²SCAN+rVV10": {"volume_per_cation_site_A3": 33.34, "density_g_per_cm3": 8.078, "by_element": {"Ge": {"coordination": 5.4, "bond_A": 1.919, "bader_charge_e": 2.51, "mean_born_charge_e": 4.42, "shift_against_O_pm_per_MV_per_cm": 0.48, "shift_against_O_pm_per_percent_of_strain": -0.23}, "Hf": {"coordination": 6.7, "bond_A": 2.126, "bader_charge_e": 2.73, "mean_born_charge_e": 5.25, "shift_against_O_pm_per_MV_per_cm": 0.86, "shift_against_O_pm_per_percent_of_strain": -1.2}, "Zr": {"coordination": 6.6, "bond_A": 2.139, "bader_charge_e": 2.69, "mean_born_charge_e": 5.33, "shift_against_O_pm_per_MV_per_cm": 0.91, "shift_against_O_pm_per_percent_of_strain": -1.3}, "Ti": {"coordination": 5.8, "bond_A": 2.004, "bader_charge_e": 2.36, "mean_born_charge_e": 5.3, "shift_against_O_pm_per_MV_per_cm": 1.57, "shift_against_O_pm_per_percent_of_strain": -2.61}, "O": {"coordination": 3.3, "bond_A": 2.118, "bader_charge_e": -1.35, "mean_born_charge_e": -2.63}}, "largest_shear_stress_that_the_held_shape_leaves_GPa": 0.8, "anions'_mean_polar_shift_A": 0.261, "effective_polar_frequency_per_cm": 295, "ions'_part_of_the_permittivity_33": {"linear": 22.1, "between fields of ±1 MV/cm": 22.1}, "with_the_ions_clamped": {"e33_C_per_m2": 0.62, "C33_GPa": 444}, "ions'_part_of_e33_C_per_m2": {"linear": -2.48, "between strains of ±0.5%": -2.48}}}, "tetragonal (P4₂/nmc)": {"mean_static_permittivity": {"r²SCAN+rVV10": 61.8, "r²SCAN": 56.5, "PBEsol": 64.1, "LDA": 42.7, "HSE06": 45.8}, "static_permittivity's_principal_values": {"r²SCAN+rVV10": [18.7, 69.3, 97.3], "r²SCAN": [18.9, 70.2, 80.4], "PBEsol": [20.0, 70.5, 101.8], "LDA": [21.0, 51.1, 56.1], "HSE06": [19.2, 54.7, 63.4]}, "mean_optical_permittivity": {"r²SCAN+rVV10": 4.93, "r²SCAN": 4.9, "PBEsol": 5.38, "LDA": 5.43, "HSE06": 4.58}, "gap_eV": {"r²SCAN+rVV10": 3.79, "r²SCAN": 3.82, "PBEsol": 3.38, "LDA": 3.29, "HSE06": 5.19}, "lattice_constants_A": {"r²SCAN+rVV10": [5.2, 5.057, 5.054], "r²SCAN": [5.229, 5.071, 5.066], "PBEsol": [5.185, 5.051, 5.048], "LDA": [5.101, 5.007, 5.014], "HSE06": [5.212, 5.066, 5.059]}, "share_of_Hf_and_Zr_with_eight_bonds_of_those_that_vacancies_allow": {"r²SCAN+rVV10": 0.93, "r²SCAN": 0.8, "PBEsol": 0.9, "LDA": 1.0, "HSE06": 0.73}, "no_value": {"r²SCAN+rVV10": "It's unstable against some strain, so nothing that rests on its stiffness is given."}, "what_explains_them_in_r²SCAN+rVV10": {"volume_per_cation_site_A3": 33.23, "density_g_per_cm3": 8.105, "by_element": {"Ge": {"coordination": 4.0, "bond_A": 1.789, "bader_charge_e": 2.5, "mean_born_charge_e": 3.91, "shift_against_O_pm_per_MV_per_cm": 0.37}, "Hf": {"coordination": 6.4, "bond_A": 2.127, "bader_charge_e": 2.74, "mean_born_charge_e": 5.31, "shift_against_O_pm_per_MV_per_cm": 3.48}, "Zr": {"coordination": 6.6, "bond_A": 2.144, "bader_charge_e": 2.7, "mean_born_charge_e": 5.4, "shift_against_O_pm_per_MV_per_cm": 2.7}, "Ti": {"coordination": 4.6, "bond_A": 1.915, "bader_charge_e": 2.34, "mean_born_charge_e": 5.14, "shift_against_O_pm_per_MV_per_cm": 2.57}, "O": {"coordination": 3.1, "bond_A": 2.107, "bader_charge_e": -1.35, "mean_born_charge_e": -2.65}}, "largest_shear_stress_that_the_held_shape_leaves_GPa": 0.9, "anions'_mean_tetragonal_shift_along_a_b_c_A": [0.29, 0.02, 0.05], "effective_polar_frequency_per_cm": 176, "ions'_part_of_the_permittivity_33": {"linear": 72.4, "between fields of ±1 MV/cm": 71.7}}}, "monoclinic (P2₁/c)": {"mean_static_permittivity": {"r²SCAN+rVV10": 19.3, "r²SCAN": 19.8, "PBEsol": 20.1, "LDA": 19.1, "HSE06": 19.2}, "static_permittivity's_principal_values": {"r²SCAN+rVV10": [15.8, 19.8, 22.2], "r²SCAN": [16.3, 20.1, 22.9], "PBEsol": [16.5, 20.6, 23.3], "LDA": [15.6, 19.6, 22.0], "HSE06": [16.1, 19.3, 22.1]}, "mean_optical_permittivity": {"r²SCAN+rVV10": 4.78, "r²SCAN": 4.74, "PBEsol": 5.18, "LDA": 5.2, "HSE06": 4.42}, "Hill_bulk_and_shear_moduli_GPa": {"r²SCAN+rVV10": [185, 91]}, "gap_eV": {"r²SCAN+rVV10": 3.41, "r²SCAN": 3.42, "PBEsol": 3.03, "LDA": 3.06, "HSE06": 4.82}, "lattice_constants_A": {"r²SCAN+rVV10": [5.293, 5.097, 5.168], "r²SCAN": [5.325, 5.118, 5.164], "PBEsol": [5.29, 5.097, 5.161], "LDA": [5.231, 5.05, 5.131], "HSE06": [5.324, 5.121, 5.149]}, "what_explains_them_in_r²SCAN+rVV10": {"angles_deg": [90.0, 90.0, 99.0], "volume_per_cation_site_A3": 34.42, "density_g_per_cm3": 7.824, "by_element": {"Ge": {"coordination": 5.6, "bond_A": 1.927, "bader_charge_e": 2.51, "mean_born_charge_e": 4.45, "shift_against_O_pm_per_MV_per_cm": 0.65}, "Hf": {"coordination": 6.7, "bond_A": 2.126, "bader_charge_e": 2.72, "mean_born_charge_e": 5.18, "shift_against_O_pm_per_MV_per_cm": 0.53}, "Zr": {"coordination": 6.6, "bond_A": 2.132, "bader_charge_e": 2.68, "mean_born_charge_e": 5.27, "shift_against_O_pm_per_MV_per_cm": 0.55}, "Ti": {"coordination": 5.5, "bond_A": 1.995, "bader_charge_e": 2.35, "mean_born_charge_e": 5.14, "shift_against_O_pm_per_MV_per_cm": 0.99}, "O": {"coordination": 3.4, "bond_A": 2.118, "bader_charge_e": -1.34, "mean_born_charge_e": -2.6}}, "largest_shear_stress_that_the_held_shape_leaves_GPa": 0.7, "effective_polar_frequency_per_cm": 342, "ions'_part_of_the_permittivity_33": {"linear": 15.2, "between fields of ±1 MV/cm": 15.2}}}}, "changes": {"from": "Hf0.5Zr0.5O2, stress-free", "the polar phase's mean static permittivity": {"r²SCAN+rVV10": 2.1, "r²SCAN": 2.5, "PBEsol": 2.2, "LDA": 1.7, "HSE06": 2.4, "methods_agree_on_the_sign": "yes"}, "the polar phase's e33, in C/m²": {"r²SCAN+rVV10": -0.34, "r²SCAN": -0.38, "PBEsol": -0.3, "LDA": -0.17, "HSE06": -0.36, "methods_agree_on_the_sign": "yes"}, "the polar phase's d33 with its plane clamped, in pm/V": {"r²SCAN+rVV10": -1.02, "r²SCAN": -1.13, "PBEsol": -0.94, "LDA": -0.46, "HSE06": -1.06, "methods_agree_on_the_sign": "yes"}, "the tetragonal phase's mean static permittivity": {"r²SCAN+rVV10": 1.6, "r²SCAN": -20.8, "PBEsol": 0.7, "LDA": -3.5, "HSE06": -17.1, "methods_agree_on_the_sign": "no"}, "the monoclinic phase's mean static permittivity": {"r²SCAN+rVV10": 0.8, "r²SCAN": 1.0, "PBEsol": 0.7, "LDA": 0.6, "HSE06": 1.1, "methods_agree_on_the_sign": "yes"}}, "r²SCAN+rVV10_structure_of_the_polar_phase": {"cell_A": [[10.521, 0.0, 0.0], [0.0, 10.04, 0.0], [0.0, 0.0, 10.1]], "fractional_positions": {"Ge": "0.9703 0.0042 0.9879", "Hf": "0.9835 0.9901 0.5019; 0.0210 0.7615 0.2489; 0.9866 0.4932 0.4996; 0.0129 0.2601 0.7479; 0.7350 0.7578 0.4985; 0.7359 0.2622 0.5046; 0.5123 0.7530 0.7464; 0.5192 0.7554 0.2502; 0.4826 0.4878 0.0032; 0.4839 0.4920 0.5012; 0.5153 0.2615 0.7517; 0.2708 0.9887 0.2525; 0.2363 0.7575 0.0042; 0.2323 0.7590 0.5044; 0.2331 0.2503 0.9987", "Zr": "0.0118 0.7623 0.7570; 0.9834 0.4908 0.9987; 0.0158 0.2527 0.2492; 0.7609 0.9919 0.7483; 0.7704 0.9935 0.2456; 0.7363 0.7525 0.9951; 0.7684 0.4905 0.2536; 0.7329 0.2626 0.9976; 0.4884 0.9904 0.9991; 0.4862 0.9904 0.5014; 0.5178 0.2580 0.2537; 0.2641 0.9934 0.7544; 0.2630 0.4930 0.7520; 0.2640 0.4895 0.2509; 0.2345 0.2563 0.5008", "Ti": "0.7708 0.4972 0.7432", "O": "0.8595 0.8593 0.8719; 0.8825 0.8541 0.6216; 0.8665 0.8526 0.3690; 0.9099 0.8744 0.1146; 0.9266 0.5917 0.8204; 0.8157 0.5882 0.5762; 0.9347 0.5915 0.3244; 0.8207 0.5946 0.0774; 0.8568 0.3632 0.8661; 0.8857 0.3583 0.6232; 0.8676 0.3537 0.3752; 0.8851 0.3535 0.1213; 0.9329 0.0919 0.8272; 0.8186 0.0927 0.5742; 0.9353 0.0884 0.3251; 0.8206 0.0893 0.0609; 0.6109 0.8834 0.8710; 0.6340 0.8919 0.6231; 0.6177 0.8929 0.3732; 0.6461 0.8860 0.1225; 0.6844 0.6441 0.8124; 0.5661 0.6613 0.5667; 0.6844 0.6571 0.3231; 0.5686 0.6553 0.0693; 0.6084 0.3890 0.8803; 0.6401 0.3991 0.6338; 0.6176 0.3933 0.3816; 0.6344 0.3948 0.1284; 0.6791 0.1564 0.8221; 0.5684 0.1624 0.5717; 0.6889 0.1601 0.3227; 0.5722 0.1546 0.0767; 0.3605 0.8556 0.8758; 0.3832 0.8541 0.6270; 0.3673 0.8514 0.3765; 0.3970 0.8560 0.1250; 0.4311 0.5900 0.8239; 0.3185 0.5915 0.5733; 0.4353 0.5873 0.3200; 0.3170 0.5887 0.0732; 0.3606 0.3549 0.8767; 0.3858 0.3569 0.6267; 0.3663 0.3560 0.3772; 0.3852 0.3509 0.1255; 0.4328 0.0920 0.8218; 0.3170 0.0880 0.5714; 0.4369 0.0888 0.3228; 0.3186 0.0869 0.0711; 0.1002 0.9018 0.8978; 0.1318 0.8941 0.6345; 0.1168 0.8942 0.3834; 0.1574 0.8718 0.1439; 0.1789 0.6636 0.8244; 0.0672 0.6589 0.5761; 0.1826 0.6550 0.3298; 0.0697 0.6513 0.0757; 0.1107 0.3923 0.8734; 0.1340 0.3935 0.6243; 0.1145 0.3909 0.3744; 0.1353 0.3812 0.1227; 0.1821 0.1628 0.8172; 0.0659 0.1576 0.5724; 0.1850 0.1572 0.3194; 0.0646 0.1374 0.0657"}}, "notes_on_the_results": {"doubts": ["In HSE06 the tetragonal cell has distorted with the cell's own period, and only 73% of the Hf and Zr that could have eight bonds keep them. That can halve its permittivity. The other methods are in a less distorted form.", "In r²SCAN+rVV10 the tetragonal cell would deform if it were wholly free, so its permittivity is only that of a held cell. The other methods weren't tested for that."]}, "run_times": ["one phase's search with PET-MAD, and its r²SCAN+rVV10 relaxations in our DFT code, 6 runs (96 atoms): 169 to 729 s each on 8 vCPUs (AMD EPYC, Intel Xeon).", "r²SCAN+rVV10 relaxations and responses to fields and strains, for 3 phases, in our DFT code (96 atoms): 4,802 s on 16 vCPUs (AMD EPYC 9755).", "the phases relaxed again in r²SCAN, in our DFT code, with steps from PET-MAD (96 atoms): 579 s on 8 vCPUs (Intel Xeon).", "r²SCAN relaxations and responses to fields and strains, for 3 phases, in our DFT code (96 atoms): 3,799 s on 16 vCPUs (Intel Xeon).", "the phases relaxed again in PBEsol, in our DFT code, with steps from PET-MAD (96 atoms): 143 s on 8 vCPUs (AMD EPYC).", "PBEsol relaxations and responses to fields and strains, for 3 phases, in our DFT code (96 atoms): 1,165 s on 16 vCPUs (AMD EPYC).", "the phases relaxed again in LDA, in our DFT code, with steps from PET-MAD (96 atoms): 288 s on 8 vCPUs (Intel Xeon).", "LDA relaxations and responses to fields and strains, for 3 phases, in our DFT code (96 atoms): 895 s on 16 vCPUs (AMD EPYC).", "HSE06 relaxations and responses to fields and strains, for 3 phases, in our DFT code (96 atoms): 454 s on one H100."]}